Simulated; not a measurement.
{"formula": "La12Rh6Sn", "space_group": "Im-3", "property": "relaxed structure and formation energy", "method": {"name": "r²SCAN", "program": "dft", "known_error": "On alloys and other crystals with few anions or none in our tests, it missed measured formation enthalpies by 0.05 eV per atom and volumes by 1.5% on average. Its competing phases and elements may have used any of our builds. Put on one zero, their energies agreed within 0.13 meV per atom in nine of ten, but about one magnetic run in fifty ended in another state."}, "notes": ["A learned potential took the relaxation's first steps, and DFT finished it. No distortion of lower symmetry was looked for, except any that an order of spins or orbitals brings, so the crystal may be unstable against one.", "The values with spin–orbit coupling rest on a further run, with no atom moved. All the others leave it out.", "The hull is built from a list of measured and predicted phases of these elements, in the same method. Most of those were relaxed by a learned potential and then loosely by DFT, which in a few left the potential's cell as it was.", "In our tests the cohesive energies of 22 transition metals missed by 0.4 eV per atom on average, and a compound carries its elements' errors in proportion.", "The states at the Fermi level are averaged over about 0.1 eV.", "The formation energy is relative to double hcp La, fcc Rh and grey Sn.", "Our list of phases has no other structure of this formula, so none was compared.", "r²SCAN puts grey tin, the reference for Sn, about 0.1 eV per atom too far below white tin, the metal (against the real difference in Mehl et al., arXiv:2010.07168). So a metal's formation energy can be about 0.1 eV too high for each Sn atom, as our fit to measured intermetallics also finds, with a wide scatter. That changes its energy above the hull only where elemental Sn is a competing phase."], "values": {"formation_energy_eV_per_atom": -0.668, "energy_above_hull_meV_per_atom": 23, "cohesive_energy_eV_per_atom": 5.04, "band_gap_eV": 0.0, "states_at_fermi_level_per_eV_per_atom": 0.66, "unenhanced_sommerfeld_coefficient_mJ_per_K2_per_mol_of_atoms": 1.56, "density_g_per_cm3": 7.15, "volume_Å3_per_atom": 29.37, "magnetic_order": "none", "formation_energy_with_spin_orbit_eV_per_atom": -0.666, "band_gap_with_spin_orbit_eV": 0.0, "states_at_fermi_level_with_spin_orbit_per_eV_per_atom": 0.68, "dimensions_of_bonding": 3, "is_polar": false, "nearest_neighbours_Å": {"La–Rh": 2.69, "La–Sn": 3.74}, "neighbours": {"La": "3 Rh (1 at 2.69 and 2 at 3.09 Å), 1 Sn at 3.74 Å and 10 La at 3.79 to 3.97 Å [1 more Rh at 3.74 Å]", "Rh": "6 La (2 at 2.69 and 4 at 3.09 Å) and 1 Rh at 2.89 Å", "Sn": "12 La at 3.74 Å [icosahedron]"}, "lowest_mixture_of_other_formulas": [{"formula": "La5Rh3", "space_group": "P-1", "share_of_atoms": 0.702, "formation_energy_eV_per_atom": -0.67, "structure_is_from": "Alexandria"}, {"formula": "La5RhSn2", "space_group": "Pbam", "share_of_atoms": 0.21, "formation_energy_eV_per_atom": -0.812, "structure_is_from": "Alexandria"}, {"formula": "La7Rh3", "space_group": "P6_3mc", "share_of_atoms": 0.088, "formation_energy_eV_per_atom": -0.572, "structure_is_from": "the Materials Project"}], "energy_above_that_mixture_meV_per_atom": 23}, "structure": {"cell": {"a": 10.372}, "sites": [["La", "24g", 0, 0.1828, 0.3111], ["Rh", "12e", 0.1394, 0, 0.5], ["Sn", "2a", 0, 0, 0]], "relaxed_in": "r²SCAN", "before_relaxation": {"source": "a calculated one from the Alexandria database", "space_group": "Im-3", "cell": {"a": 10.373}, "sites": [["La", "24g", 0, 0.182, 0.309], ["Rh", "12e", 0.139, 0, 0.5], ["Sn", "2a", 0, 0, 0]]}}, "notes_on_the_results": {"notes": ["The relaxed crystal is itself among the listed phases, one from Alexandria.", "No lower state came from starting with parallel or opposed spins."]}, "run_times": {"relaxation_and_ground_state": ["The learned potential PET-MAD, first guess at the structure, which DFT may not use (19 atoms): 17 s on 4 vCPUs (AMD EPYC).", "r²SCAN single point, 5 runs (19 atoms): from 19 s (4×4×4 k-mesh, light settings) to 40 s (4×4×4 k-mesh, spin-polarised, light settings) on 4 vCPUs (AMD EPYC), summing to 2.7 min.", "r²SCAN single point, 6 runs: from 11 s (19 atoms, 6×6×6 k-mesh) to 39 s (19 atoms, 4×4×4 k-mesh, spin-polarised, light settings) on 16 vCPUs (AMD EPYC), summing to 2.6 min.", "r²SCAN relaxation (19 atoms, 4×4×4 k-mesh, 6 steps): 19 s on 16 vCPUs (AMD EPYC).", "r²SCAN single point with band energies (19 atoms, 5×5×5 k-mesh, bands at 35 k-points): 21 s on 16 vCPUs (AMD EPYC).", "r²SCAN single point with density of states (19 atoms, 32 k-points, 256-point k-mesh for the density of states): 16 s on 16 vCPUs (AMD EPYC).", "r²SCAN+SOC single point with density of states (19 atoms, 32 k-points, 256-point k-mesh for the density of states): 51 s on 16 vCPUs (AMD EPYC).", "Together these used 82 vCPU-minutes."]}}